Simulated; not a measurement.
{"film": "amorphous In–Sn oxide (In:Sn = 9:1)", "defect": "one H in an oxygen vacancy", "series": "Single H atoms in oxygen vacancies in amorphous In–Sn oxide (In:Sn = 9:1), from site to site", "method": "Plane-wave PAW DFT in our DFT code, at the one k-point (¼, ¼, ¼) and at the film's own fixed lattice. r²SCAN found the structures, with the middle of a smooth cutoff at 330 eV in the searches and then at 540 eV. HSE06, DD-PBE0 and HISS are single points at those structures, at 510 eV. DD-PBE0 has 1/ε∞ = 0.242 of exact exchange, by the film's calculated ε∞, and HISS is a double range-separated hybrid. An even number of electrons was relaxed without spin, and then tested for a lower magnetic state in r²SCAN, but in the hybrids only at saddles with a narrow gap. \"HSE06, relaxed\" is no single point, but has each structure converged again in HSE06. At each charge DFT relaxed starting structures about the site, and for a full shell that stayed there a learned potential proposed more. The lowest form at the site was taken, which needn't be the lowest in the cell. Where hops were searched, it then settled, step by step, into any lower minimum that it reaches with its electrons kept, either over less than 0.2 eV or, if that minimum is no hop away, by a way no higher than its lowest hop. Values are for the settled form unless they say otherwise. Only forms with the H on metal were searched, and a hydroxyl beside trapped electrons may lie lower, as one did by 1.1 eV in r²SCAN in a cell of amorphous SnO₂. Further electrons count as the defect's if a metal within 4.2 Å of the H has a good share of them, so their trap may be a new bond beside it. Some starts at −1 moved metals, an O or the H by 1 to 3 Å to make room for one, and how fast such a form arises is unknown. The learned potential followed up only the first round of those starts, and only where that gave a new or lower form. A formation energy has the Fermi level at the conduction edge, counts O from ½O₂ and H from ½H₂ at rest, and has Kumagai and Oba's correction for a charge's images. A level (q/q′) is the Fermi level at which those charges tie. Levels are counted from the same method's conduction edge in the perfect cell, with its atoms at rest, so a negative one is in the gap and a positive one in the band. That edge is at Γ, from a 2×2×2 mesh. Electrons that spread over more than a quarter of the atoms are the band's, and give no value. Atoms' shares and charges, lengths and harmonic wavenumbers are r²SCAN's. A free energy adds the ideal gas and three modes for each atom that comes or goes, and no other change in the film's vibrations or edges. To see whether the glass itself had relaxed, each full shell's form was undone, with any missing O put back in the best of up to 25 holes. A form one hop away wasn't, and may include such a gain. It's the end of one of the lowest few hops, and others may end lower. A metal counts as bonded to O and to H within 2.65 and 2.45 Å for In and 2.6 and 2.35 Å for Sn. A bond to O is broken or made if it passes that by 0.15 Å on both sides. Coordinates are in Å from the O, the vacant site, the H or the middle of two H.", "film's_making": "The film is modelled by 6 cubic and periodic cells of 153 atoms, with no surface and no hydrogen of their own. They're fully oxidised (In at +3, Sn at +4), so no cation dopes them, and they have no carriers. A learned potential cooled each from a melt, at 30 K/ps from 1,900 to 700 K, at no pressure. Its cations began mixed at random, and cells so small can't show whether they would separate. 6 more of this film's cells were dropped for beginning to crystallise. r²SCAN relaxed the cells to zero pressure, though a cube keeps a shear stress, mostly of 1 to 2 GPa, and aged them: it put a vacancy (neutral, and +2) or a proton at each O, or a hydride beside each metal atom, relaxed, undid that and relaxed again, and kept forms that were over 0.04 eV lower with no O–O or metal–metal bond. A wider search can still find lower ones. A sputtered or ALD film isn't made so, and its structure may differ.", "known_errors": "A random sample of defects was repeated, across some tens of amorphous oxides of In or Sn with various other cations. At the same structures, 34 r²SCAN levels differed in VASP by 0.03 eV, and 70 formation energies by 0.05 (root mean squares; 2 and 4% of the gap). From each method's conduction edge, 136 levels lay on average 0.53 eV higher in r²SCAN than in the RPA with G₀W₀'s edge, and 0.38 higher in HSE06 (20 and 14% of G₀W₀'s gap). DD-PBE0's and HISS's differed from the RPA's by 2 and 4% of it (root mean squares), though their gaps are 19 and 23% wider. None of those was a one-electron level, or that of a hydroxyl's own search. The following tests are of the same methods in amorphous In–Ga–Zn oxides, and not in this film. At 34 sites r²SCAN's search was repeated with twice the effort and another seed. Of their 60 forms, 49 kept their energy within 0.05 eV. Seven came out lower, by up to 0.4 eV (about 30% of r²SCAN's gap), and four higher, by up to 0.75. Forms in five compositions were relaxed again in cells eight times as large, in r²SCAN at the lower cutoff and with no new search. Some bare vacancies then gave their electrons to the band, and fell by 0.4 to 1.5 eV (30% of r²SCAN's gap or more), so the small cell can hold forms that a film wouldn't. They were all three neutral ones whose filled level lay within 0.3 eV of the conduction edge, three of 13 from there to 0.7, and seven of nine at +1 within 0.6, but none of 13 deeper forms. With electrons kept at the defect, 39 levels moved by 0.05 eV (root mean square; 4% of that gap), and 81 formation energies by 0.06, but 20 others, in which more than five atoms move over 0.5 Å, by 0.18 (15%). Those tests were made before starts that rearrange the film were added at −1. With about twice the starts, that form's energy then stayed within 0.05 eV at 11 of 16 sites, fell at two, by up to 0.7 eV (about half of r²SCAN's gap), and rose at three, by up to 0.5. In cells eight times as large, 20 forms with two electrons trapped beside one H were relaxed again too. Five of the nine whose filled level lay over r²SCAN's conduction edge or within 0.3 eV of it gave them to the band, but none of 11 deeper ones. With their electrons kept, their levels moved by 0.05 eV (root mean square; 3% of r²SCAN's gap).", "lab_check": "Nothing that this method gives for defects in this film has been checked against measurements. Against six measured amorphous oxides with Sn or Mg, HSE06's gaps were on average 31% too narrow, and HISS's and DD-PBE0's 12 and 15% off (root mean squares). What follows is of the same method in oxides of In, Ga and Zn alone. We found no measured thermodynamic level or formation energy of this defect in an amorphous film, so those and their trends with composition are unchecked. In crystalline ZnO, r²SCAN makes H on an O site a shallow donor, as is observed. Five of hydrogen's harmonic wavenumbers in crystalline ZnO and In₂O₃ were 5.3% from measured ones in r²SCAN (root mean square, with the stretches' anharmonicity taken out), which just misses our bar of 5%. This defect's two were 8% low and 5% high. HSE06's gap of amorphous InGaZnO₄ is 21% under measured ones, and DD-PBE0's and HISS's are 8 to 9% over.", "cell": {"atoms": "In54 Sn6 O93", "side_Å": 12.59, "film's_density_g/cm³": 6.94}, "site": "cell 2, site 69 (In4), an O that was chosen at random, apart from its cell's others", "that_O_in_the_perfect_film": {"its_metals_(and_how_many_O_each_has)": "In at 2.15 Å (4 O), In at 2.22 Å (6 O), In at 2.25 Å (6 O), In at 2.30 Å (6 O)", "Bader_charge_e": -1.3, "electron's_potential_energy_over_the_mean_at_O_eV": -0.21, "atoms_within_3.5_Å_xyz": "O 0.00 0.00 0.00; In -0.01 2.13 0.27; In 1.98 -0.26 -0.97; In 0.54 -1.24 1.80; In -1.00 -0.39 -2.03; O 1.85 -2.09 0.19; O 2.00 1.98 -0.15; O -0.13 1.53 -2.36; O 0.78 -1.64 -2.24; O -0.81 -2.71 1.19; In -2.59 -1.56 0.53; O -2.86 0.52 1.16; O -1.63 -2.39 -1.31; O 2.28 0.08 2.25; O -0.55 -0.11 3.25; In 0.25 -3.20 -0.84; O -3.05 -0.26 -1.39; O 0.00 2.49 2.42"}, "cell's_gap_eV": {"r²SCAN": 0.86, "HSE06": 1.76, "DD-PBE0": 2.37, "HISS": 2.68, "HSE06, relaxed": 1.83}, "calculated_static_permittivity_in_the_correction": 17.5, "charges": [{"charge": "+1", "starting_structures": "28", "hydrogen_is": "H on metal", "hydrogen": [{"nearest_O_Å": 2.614, "its_metals": "In at 1.94 Å (5 O), In at 2.26 Å (5 O)", "Bader_charge_e": -0.5}], "from_the_chosen_site_Å": 0.12, "film's_change": {"furthest_move": "In by 0.99 Å", "move_over_0.5_Å": "2 In", "bonds_broken": "1 In–O", "bonds_made": "3 In–O"}, "atoms_within_3.5_Å_xyz": "H 0.00 0.00 0.00; In 1.58 0.16 -1.12; In 0.71 -1.12 1.82; In -1.12 -0.41 -2.22; O 1.94 -1.75 0.10; O 0.02 1.37 -2.43; O 1.95 2.08 -0.12; O 0.73 -1.54 -2.28; O -0.65 -2.57 1.20; O -2.70 0.52 1.13; In -2.57 -1.56 0.56; O -1.57 -2.34 -1.27; In 0.35 -3.03 -0.78; In 0.27 3.16 0.51; O -0.38 0.05 3.20; O 2.41 0.20 2.24; O -3.07 -0.26 -1.48", "H's_wavenumbers_cm⁻¹": [1148, 828, 592], "formation_energy_eV": {"r²SCAN": 2.94, "HSE06": 2.85, "DD-PBE0": 3.13, "HISS": 3.49, "HSE06, relaxed": 2.89}, "of_which_the_images'_correction_in_r²SCAN_eV": 0.06, "to_add_for_a_free_energy_eV": {"note": "Those two gases can't be in equilibrium together. In H₂, water sets a far lower potential for O, which wasn't calculated."}}, {"charge": "0", "starting_structures": "6, of which 5 gave electrons to the conduction band", "hydrogen_is": "H on metal", "hydrogen": [{"nearest_O_Å": 2.753, "its_metals": "In at 1.95 Å (4 O), In at 2.19 Å (5 O), In at 2.39 Å (3 O)", "Bader_charge_e": -0.49}], "trapped_electrons": {"of_the_highest_filled_level": "In with 3 O has 27% (and gains 0.52 e), In with 6 O has 4% (and gains 0.09 e)", "closest_of_those_metals": "In–In at 3.17 Å, against 3.39 in the perfect film"}, "from_the_chosen_site_Å": 0.36, "film's_change": {"furthest_move": "O by 2.31 Å", "move_over_0.5_Å": "10 O and 6 In", "bonds_broken": "11 In–O", "bonds_made": "8 In–O"}, "trapped_electrons'_Kohn–Sham_level_eV": {"r²SCAN": 0.36, "HSE06": -0.05, "DD-PBE0": -0.63, "HISS": -0.56, "HSE06, relaxed": -0.27}, "formation_energy_eV": {"r²SCAN": 5.62, "HSE06": 5.39, "DD-PBE0": 5.41, "HISS": 5.77, "HSE06, relaxed": 5.36}}, {"charge": "−1", "starting_structures": "98, of which 84 gave electrons to the conduction band and 4 trapped their charge elsewhere in the film", "hydrogen_is": "H on metal", "hydrogen": [{"nearest_O_Å": 2.804, "its_metals": "In at 1.88 Å (3 O)", "Bader_charge_e": -0.51}], "trapped_electrons": {"of_the_highest_filled_level": "In with 3 O has 24% (and gains 0.80 e), In with 5 O has 8% (and gains 0.17 e)", "closest_of_those_metals": "In–In at 2.77 Å, against 3.05 in the perfect film"}, "from_the_chosen_site_Å": 0.43, "film's_change": {"furthest_move": "O by 1.02 Å", "move_over_0.5_Å": "5 O and 1 In", "bonds_broken": "4 In–O", "bonds_made": "3 In–O"}, "atoms_within_3.5_Å_xyz": "H 0.00 0.00 0.00; In 0.19 1.86 0.13; In -0.76 -0.65 -2.29; In 0.95 -1.53 1.73; O 0.09 1.26 -2.50; O -2.65 0.18 1.03; In 2.54 -0.55 -1.47; O -0.51 -2.80 1.01; In -2.36 -1.87 0.37; O -1.63 2.70 -0.19; O 2.17 -2.29 -0.01; O 0.16 2.16 2.31; O -0.26 -0.43 3.15; O 1.08 -1.81 -2.44; O -2.77 -0.62 -1.55; O 2.50 -0.16 2.11; O 2.08 2.54 0.14; O -1.30 -2.66 -1.52; In -1.71 1.21 2.79", "H's_wavenumbers_cm⁻¹": [1241, 675, 572], "trapped_electrons'_Kohn–Sham_level_eV": {"r²SCAN": 0.29, "HSE06": -0.14, "DD-PBE0": -0.72, "HISS": -0.61, "HSE06, relaxed": -0.3}, "formation_energy_eV": {"r²SCAN": 5.19, "HSE06": 4.81, "DD-PBE0": 4.55, "HISS": 4.8, "HSE06, relaxed": 4.73}, "of_which_the_images'_correction_in_r²SCAN_eV": 0.07, "to_add_for_a_free_energy_eV": {"note": "Those two gases can't be in equilibrium together. In H₂, water sets a far lower potential for O, which wasn't calculated."}}], "level_(+1/−1)_from_the_conduction_edge_eV": {"r²SCAN": 1.12, "HSE06": 0.98, "DD-PBE0": 0.71, "HISS": 0.66, "HSE06, relaxed": 0.92}, "stable_charge_at_the_conduction_edge,_before_any_hop": {"r²SCAN": "+1", "HSE06": "+1", "DD-PBE0": "+1", "HISS": "+1", "HSE06, relaxed": "+1"}, "those_methods_agree_on_it": true, "formation_energy_of_this_site's_vacancy_with_no_H,_before_any_settling_elsewhere,_by_charge_eV": {"+2": {"r²SCAN": 2.34, "HSE06": 2.52, "DD-PBE0": 3.06, "HISS": 3.82, "HSE06, relaxed": 2.59}, "0": {"r²SCAN": 4.11, "HSE06": 3.86, "DD-PBE0": 3.88, "HISS": 4.46, "HSE06, relaxed": 3.8}}, "energy_of_filling_it_from_H₂,_for_each_H,_with_electrons_at_the_conduction_edge_eV": {"from charge 0 to +1": {"r²SCAN": -1.16, "HSE06": -1.01, "DD-PBE0": -0.76, "HISS": -0.97, "HSE06, relaxed": -0.91}, "from charge +2 to +1": {"r²SCAN": 0.6, "HSE06": 0.33, "DD-PBE0": 0.07, "HISS": -0.33, "HSE06, relaxed": 0.3}}, "notes": ["At charge 0, in r²SCAN, HSE06, HISS and relaxed HSE06, the highest filled level lies over the conduction edge or within 0.6 eV of it, so in a larger cell the band may take its electrons.", "At charge −1, in r²SCAN and HSE06, the highest filled level lies over the conduction edge or within 0.3 eV of it, so in a larger cell the band may take its electrons."], "note_on_the_runs": "A run of rough relaxations has up to four, with the time of all and the steps of the longest.", "run_times": ["rough r²SCAN relaxations of a search, in our DFT code, 56 runs (153 atoms): 74 to 1,801 s each on 4 vCPUs (AMD EPYC, AMD EPYC 9755, Intel Xeon).", "relaxations with a learned potential, and not DFT (153 atoms): 8 s on one shared H100.", "r²SCAN relaxation and single point, in our DFT code, 4 runs (153 atoms): 169 to 668 s each on 8 vCPUs (AMD EPYC, AMD EPYC 9755, Intel Xeon).", "single points in HSE06, DD-PBE0, HISS, with the search for lower states, in our DFT code, 4 runs (153 atoms): 35 to 92 s each on one H100.", "HSE06 relaxation and single point, in our DFT code, 4 runs (153 atoms): 21 to 50 s each on one H100.", "r²SCAN force constants by finite differences, in our DFT code, 3 runs (153 atoms): 203 to 295 s each on 8 vCPUs (AMD EPYC, AMD EPYC 9755, Intel Xeon).", "the molecule O₂ in each method, in our DFT code (2 atoms): 290 s on 8 vCPUs (AMD EPYC).", "the molecule H₂ in each method, in our DFT code (2 atoms): 97 s on 8 vCPUs (AMD EPYC).", "single points in r²SCAN, HSE06, DD-PBE0, HISS, with the search for lower states, in our DFT code (153 atoms): 121 s on one H100.", "single points in HSE06, with the search for lower states, in our DFT code (153 atoms): 32 s on one H100."]}